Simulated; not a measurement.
{"material": "amorphous SiO₂/largely crystalline HfO₂ with an oxide layer of 50% Po and 50% Y, at 3.6×10¹⁴ cations/cm²", "family": "thinner and thicker dipole layers between amorphous silica and largely crystalline hafnia", "design": {"dopant": "Y", "codopant": "Po", "share": 50, "cations": 4}, "added_cations_1e14_per_cm2": {"Po": 1.81, "Y": 1.81}, "method": "Learned potentials made this structure. NEP89 quenched the two films, and PET-MAD relaxed them, and then, with every mass set to 25 u, melted the middle of the stack at 5000 K, held it at 3200 K for 4.5 ps, cooled it to 1400 K in 9 ps and then to 100 K, and relaxed it. r²SCAN at 500 eV (PAW, Γ point, dipole correction) then relaxed it for up to 12 steps, towards 0.12 eV/Å. Atoms tagged 0 stayed where the potentials put them, and those tagged 2 moved as one body. The undoped stacks' and crystalline oxides' values were calculated beforehand in the DFT code, with the same PAW files. A threshold shift is the vacuum step of a blank, which is the same stack with a layer of HfO₂, less this stack's. The blank's layer has as many cations as this one. What HSE06 adds to the blank is taken from a blank with eight. No cell was tested for whether bonds still join the silica to the hafnia.", "check_against_measurements": "At this dose the method failed its check. With La, Al and Y, mean shifts from the blank were 0.165 V off, where predicting no shift gives 0.166, though the three came out in the measured order. From the stack with no layer, which wasn't the check's zero, they were 0.05 V off. The measured values were interpolated or scaled from other doses, and the other elements and quantities are unchecked at this one. No measured shift was compared for Po. Measured with Y alone, in other stacks: −0.14 V for 0.1 nm of its oxide, and −0.22 V for 0.7 nm (Zheng et al., IEEE Transactions on Electron Devices, 2022).", "limits": "There is no silicon channel, gate metal or fixed charge, and the layer was put at the interface by hand. The potentials have no explicit long-range electrostatics. PET-MAD's energies favour large dipoles more than r²SCAN's do, so it probably exaggerates differences between layers. The slab's free faces can set its gap. The melt's height is fixed by an assumed volume for each oxide, which the added thickness mostly repeats.", "note": "This is one small glass. Its step scatters from glass to glass by 0.6 to 1.2 V, depending on the layer, so only the mean of many is a prediction. A state's shares are as the DFT code divides it among the atoms, and another division would give other shares.", "zero_of_the_shifts": "The blank only adds HfO₂ to HfO₂, which should shift nothing, yet its vacuum step lies 0.21 ± 0.05 V from that of the stack with no layer, for an unknown cause. So the zero of these shifts is unsure by about that much, and those from the blank were mostly more negative than the measured ones.", "threshold_shift_of_all_cells_V": {"mean": -0.517, "standard_error": 0.073, "cells": 127, "mean_from_the_stack_with_no_layer": -0.297}, "r2SCAN": {"vacuum_step_hafnia_less_silica_eV": -1.238, "slab_gap_eV": 3.527, "highest_filled_state_shares": {"Si": 0.0, "O": 0.96, "Hf": 0.04, "Y": 0.0, "Po": 0.0}, "lowest_empty_state_shares": {"Si": 0.03, "O": 0.47, "Hf": 0.04, "Y": 0.01, "Po": 0.45}, "threshold_shift_V": -0.205, "largest_force_left_eV_per_angstrom": 1.852, "dopants": {"Po": {"effective_coordination_number": 3.69, "oxygen_bond_angstrom": 2.112, "share_of_its_oxygens_on_Si": 0.25, "share_of_its_oxygens_on_Hf": 0.62}, "Y": {"effective_coordination_number": 4.35, "oxygen_bond_angstrom": 2.262, "share_of_its_oxygens_on_Si": 0.55, "share_of_its_oxygens_on_Hf": 0.55}}, "Si_O_Si_bridges": 42, "oxygens_on_one_Si": 12, "O_O_bonds": 0}, "structure_from_the_learned_potentials": {"cell_angstrom": [10.5, 10.5, 28.0], "elements": "Si O O O O O O Si O Si O O Si O Si Si O O O O O O O Si O Si Si Si O Si O O Si O Si O O O Si Si O O O O O O Si Si O O O O O O Si Si O O O O O Si Si O O O O Si O Si O Si Hf O O Hf O O Hf Hf Hf O O Hf O O Hf O O O O O O Hf Hf O O Hf O O O O O O O O Hf O O Hf O O Hf Hf O O Hf O O O O O O Hf O Hf O O O Hf O O O Hf Hf Hf Hf O O O O O Hf Hf O O Y O O Po Y O O Po O", "tags": "11101010101011101001100101010110001111101001011000011100110100110100000121111222111222112121221211121112111222122122121122212111121221212121222211111111111", "positions_angstrom": [[6.858, 1.975, 13.866], [3.114, 10.055, 11.007], [10.109, 5.68, 12.878], [4.388, 4.452, 6.196], [3.137, 7.471, 11.55], [7.135, 4.186, 6.128], [1.641, 1.645, 11.842], [8.097, 5.47, 6.504], [7.202, 1.955, 12.289], [2.338, 1.19, 5.94], [6.436, 1.49, 9.91], [5.652, 2.505, 7.573], [5.542, 6.262, 9.14], [6.945, 6.439, 9.99], [9.756, 1.855, 15.13], [0.326, 8.301, 8.565], [8.884, 8.621, 12.381], [5.387, 7.601, 8.173], [7.51, 8.94, 7.107], [6.534, 5.85, 13.606], [1.616, 5.384, 11.032], [2.685, 3.723, 7.908], [7.8, 0.941, 7.697], [0.051, 1.924, 10.865], [9.202, 10.196, 5.551], [7.545, 2.366, 10.752], [0.176, 9.542, 5.883], [0.08, 4.954, 11.46], [9.549, 5.746, 5.803], [3.105, 1.169, 11.209], [9.484, 5.545, 10.415], [5.148, 8.707, 5.911], [6.307, 1.23, 8.345], [0.181, 9.492, 7.497], [2.264, 8.683, 10.938], [5.797, 3.1, 14.248], [9.768, 8.556, 9.801], [4.124, 5.935, 9.837], [8.059, 5.245, 9.677], [5.132, 10.328, 6.168], [0.52, 2.324, 14.317], [1.743, 5.409, 5.968], [5.978, 4.854, 8.41], [10.442, 3.381, 11.719], [0.517, 6.892, 7.775], [3.391, 1.889, 9.766], [3.191, 5.88, 11.186], [0.481, 6.482, 6.201], [0.49, 7.967, 5.415], [2.345, 2.781, 5.482], [3.814, 0.568, 5.622], [10.172, 0.314, 11.299], [1.751, 8.441, 9.414], [9.006, 2.043, 10.227], [2.765, 4.144, 6.338], [6.256, 7.944, 6.843], [7.388, 3.956, 10.431], [4.854, 7.606, 18.014], [8.501, 5.274, 8.079], [0.133, 7.442, 14.867], [6.557, 0.323, 5.505], [7.849, 10.387, 6.436], [5.987, 9.792, 15.496], [0.954, 8.753, 11.95], [1.267, 0.123, 5.31], [0.886, 2.337, 9.492], [5.297, 0.058, 7.793], [2.272, 2.344, 8.653], [1.971, 1.234, 7.524], [5.749, 4.013, 7.019], [7.004, 6.656, 6.224], [9.95, 9.212, 11.328], [10.04, 2.279, 22.254], [4.655, 5.537, 16.356], [1.885, 2.298, 17.01], [3.136, 0.607, 17.21], [9.705, 2.333, 16.746], [3.642, 4.028, 22.681], [2.2, 7.526, 21.159], [4.79, 5.776, 22.247], [0.704, 5.926, 18.564], [7.122, 9.662, 16.728], [1.691, 9.476, 16.856], [10.038, 5.778, 22.263], [6.04, 5.777, 20.662], [6.082, 0.526, 22.628], [3.249, 3.966, 17.098], [4.38, 2.251, 16.994], [8.89, 7.529, 22.69], [2.568, 0.485, 14.94], [8.894, 0.535, 22.689], [1.974, 7.517, 19.08], [8.891, 4.027, 22.684], [4.789, 9.273, 22.253], [0.717, 9.112, 18.574], [0.79, 9.271, 20.678], [4.681, 0.457, 18.742], [6.001, 5.886, 18.445], [7.278, 5.662, 16.995], [0.833, 4.029, 22.627], [7.263, 0.46, 19.014], [6.412, 0.474, 14.486], [1.746, 5.559, 16.828], [3.318, 9.275, 20.865], [9.985, 0.389, 18.482], [5.749, 8.278, 14.921], [2.524, 2.104, 13.846], [8.569, 2.279, 20.865], [0.834, 0.528, 22.628], [7.455, 7.528, 21.156], [4.707, 4.176, 18.564], [3.642, 7.526, 22.68], [10.041, 9.277, 22.265], [4.884, 4.891, 13.962], [8.568, 9.28, 20.878], [3.314, 5.776, 20.864], [8.393, 4.088, 17.224], [0.796, 2.277, 20.672], [7.094, 7.602, 19.097], [1.977, 0.587, 18.983], [0.788, 5.781, 20.676], [3.32, 2.275, 20.871], [6.083, 4.033, 22.628], [5.714, 2.34, 18.568], [3.642, 0.524, 22.684], [5.908, 9.265, 18.566], [10.099, 7.528, 18.162], [3.134, 3.688, 14.929], [1.992, 3.983, 18.957], [7.456, 0.529, 21.161], [9.966, 4.199, 18.494], [8.567, 5.779, 20.875], [6.082, 7.523, 22.624], [0.628, 2.341, 18.525], [7.453, 4.029, 21.156], [8.4, 0.651, 17.337], [4.789, 2.276, 22.26], [9.661, 0.224, 15.444], [6.043, 2.283, 20.677], [7.226, 4.032, 19.026], [0.832, 7.528, 22.637], [6.043, 9.272, 20.671], [2.204, 4.026, 21.155], [2.205, 0.525, 21.157], [3.418, 6.467, 14.25], [3.93, 4.89, 12.22], [0.873, 9.505, 14.788], [9.526, 4.971, 15.648], [8.309, 2.309, 14.585], [3.972, 7.457, 15.918], [8.351, 6.906, 13.596], [7.213, 2.302, 17.167], [3.969, 1.627, 12.491], [0.776, 5.508, 14.794], [4.67, 9.934, 16.441]]}, "structure_after_r2SCAN": {"cell_angstrom": [10.5, 10.5, 28.0], "elements": "Si O O O O O O Si O Si O O Si O Si Si O O O O O O O Si O Si Si Si O Si O O Si O Si O O O Si Si O O O O O O Si Si O O O O O O Si Si O O O O O Si Si O O O O Si O Si O Si Hf O O Hf O O Hf Hf Hf O O Hf O O Hf O O O O O O Hf Hf O O Hf O O O O O O O O Hf O O Hf O O Hf Hf O O Hf O O O O O O Hf O Hf O O O Hf O O O Hf Hf Hf Hf O O O O O Hf Hf O O Y O O Po Y O O Po O", "tags": "11101010101011101001100101010110001111101001011000011100110100110100000121111222111222112121221211121112111222122122121122212111121221212121222211111111111", "positions_angstrom": [[7.636, 2.517, 13.609], [3.52, 9.944, 10.909], [10.513, 5.898, 12.762], [4.388, 4.452, 6.196], [2.934, 7.38, 11.514], [7.135, 4.186, 6.128], [2.168, 1.463, 12.108], [8.097, 5.47, 6.504], [7.7, 2.112, 12.08], [2.338, 1.19, 5.94], [6.423, 1.537, 9.902], [5.652, 2.505, 7.573], [5.604, 6.28, 9.107], [7.007, 6.536, 9.919], [10.636, 2.646, 14.55], [0.326, 8.301, 8.565], [9.207, 8.86, 12.492], [5.387, 7.601, 8.173], [7.51, 8.94, 7.107], [7.205, 6.134, 13.179], [1.714, 5.167, 10.848], [2.685, 3.723, 7.908], [7.8, 0.941, 7.697], [-0.238, 2.093, 10.568], [9.202, 10.196, 5.551], [7.543, 2.51, 10.547], [0.176, 9.542, 5.883], [0.184, 4.984, 11.43], [9.549, 5.746, 5.803], [3.468, 1.096, 11.14], [9.556, 5.544, 10.392], [5.148, 8.707, 5.911], [6.307, 1.23, 8.345], [0.181, 9.492, 7.497], [2.413, 8.743, 10.782], [6.46, 3.537, 13.896], [9.849, 8.657, 9.842], [4.19, 5.999, 9.814], [8.116, 5.341, 9.675], [5.132, 10.328, 6.168], [1.4, 3.321, 13.884], [1.743, 5.409, 5.968], [5.978, 4.854, 8.41], [10.436, 3.366, 11.616], [0.517, 6.892, 7.775], [3.43, 1.813, 9.656], [3.191, 5.822, 11.069], [0.481, 6.482, 6.201], [0.49, 7.967, 5.415], [2.345, 2.781, 5.482], [3.814, 0.568, 5.622], [10.13, 0.587, 11.164], [1.832, 8.478, 9.294], [8.922, 2.262, 9.76], [2.765, 4.144, 6.338], [6.256, 7.944, 6.843], [7.337, 4.098, 10.41], [5.751, 8.209, 17.507], [8.501, 5.274, 8.079], [1.474, 8.226, 14.388], [6.557, 0.323, 5.505], [7.849, 10.387, 6.436], [6.98, 10.235, 15.113], [1.178, 9.207, 11.744], [1.267, 0.123, 5.31], [0.956, 2.397, 9.547], [5.297, 0.058, 7.793], [2.272, 2.344, 8.653], [1.971, 1.234, 7.524], [5.749, 4.013, 7.019], [7.004, 6.656, 6.224], [10.094, 9.437, 11.313], [11.007, 2.959, 21.685], [5.56, 6.131, 15.9], [2.782, 2.952, 16.559], [4.029, 1.236, 16.649], [10.583, 3.07, 16.178], [4.609, 4.708, 22.112], [3.167, 8.207, 20.59], [5.758, 6.456, 21.678], [1.632, 6.623, 17.982], [8.123, 10.138, 16.322], [2.637, 10.138, 16.285], [11.005, 6.459, 21.694], [7.007, 6.457, 20.093], [7.049, 1.206, 22.059], [4.154, 4.599, 16.697], [5.287, 2.878, 16.513], [9.857, 8.21, 22.12], [3.487, 1.293, 14.588], [9.861, 1.215, 22.12], [2.914, 8.202, 18.5], [9.858, 4.707, 22.115], [5.756, 9.954, 21.684], [1.667, 9.792, 17.991], [1.757, 9.952, 20.108], [5.622, 1.064, 18.202], [6.942, 6.512, 17.86], [8.163, 6.313, 16.248], [1.8, 4.71, 22.058], [8.198, 1.135, 18.434], [7.47, 1.05, 14.353], [2.766, 6.293, 16.291], [4.285, 9.955, 20.296], [10.89, 1.089, 17.849], [6.777, 8.716, 14.546], [3.363, 2.804, 13.332], [9.536, 2.96, 20.296], [1.801, 1.209, 22.058], [8.422, 8.209, 20.586], [5.701, 4.788, 18.094], [4.609, 8.207, 22.11], [11.008, 9.958, 21.695], [5.497, 5.345, 13.599], [9.535, 9.961, 20.309], [4.281, 6.457, 20.295], [9.347, 4.768, 16.738], [1.764, 2.958, 20.102], [8.033, 8.217, 18.523], [2.896, 1.205, 18.44], [1.755, 6.462, 20.106], [4.288, 2.956, 20.301], [7.05, 4.714, 22.058], [6.62, 2.903, 18.024], [4.61, 1.205, 22.114], [6.833, 9.869, 18.046], [11.015, 8.213, 17.629], [3.965, 4.318, 14.648], [2.929, 4.682, 18.438], [8.423, 1.21, 20.592], [10.929, 4.855, 17.992], [9.534, 6.46, 20.305], [7.049, 8.203, 22.054], [1.509, 2.997, 18.0], [8.42, 4.71, 20.586], [9.297, 1.312, 16.722], [5.756, 2.957, 21.691], [10.601, 1.013, 14.791], [7.01, 2.963, 20.108], [8.246, 4.846, 18.45], [1.799, 8.209, 22.068], [7.01, 9.953, 20.101], [3.171, 4.707, 20.586], [3.172, 1.206, 20.587], [4.408, 7.076, 13.722], [3.973, 4.865, 12.15], [1.83, 10.351, 14.022], [10.545, 5.937, 15.405], [9.115, 3.071, 14.081], [4.803, 8.03, 15.464], [8.721, 7.232, 13.918], [8.141, 2.985, 16.658], [4.611, 1.771, 12.064], [1.683, 6.26, 14.282], [5.601, 10.443, 15.94]]}, "run_times": ["melt and quench of 2 cells with the learned potential PET-MAD, 64 runs (155 atoms): 2,011 to 4,575 s each on 4 vCPUs (AMD EPYC, Intel Xeon).", "r²SCAN relaxation, 128 runs (155 atoms): 317 to 1,698 s each on 16 vCPUs (AMD EPYC, Intel Xeon).", "HSE06 single point, 4 runs (155 atoms): 602 to 861 s each on 16 vCPUs (AMD EPYC)."]}